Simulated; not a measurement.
{"formula": "Zr4BN3", "space_group": "Pm-3m", "property": "dilute substitutional solute", "of": {"solute": "Co"}, "method": {"name": "r²SCAN supercell, relaxed in a fixed cell and corrected for its strain", "program": "dft", "known_error": "In pure non-magnetic metals, plain r²SCAN missed 22 measured heats of solution by 0.13 eV on average and up to 0.5, 32 changes of volume by 0.6 Å³ and up to 3.8, with transition metals' the worst, and 18 bindings with a vacancy by 0.07 eV and up to 0.2, and all three heats at saturation were 0.3 to 0.7 eV too high; no compound was checked."}, "notes": ["One atom of Co took the place of one of B or N or Zr in a supercell of 64 atoms that repeats every 9.3 Å, and the atoms were relaxed in the fixed cell. Each of four unlike sites was calculated.", "An element's sites are numbered in the order in which the structure lists them."], "caution": "Some of these results are doubtful; see the notes after them.", "values": {"replaces": "B", "heat_of_solution_from_its_element_eV": 1.59, "chemical_potential_of_the_replaced_atom_for_that_heat_from_its_element_eV": -1.42, "heat_of_solution_at_saturation_eV": 1.88, "change_of_volume_Å3_per_solute_atom": 5.6}, "structure": {"cell": {"a": 4.657}, "sites": [["Zr", "1a", 0, 0, 0], ["Zr", "3c", 0, 0.5, 0.5], ["B", "1b", 0.5, 0.5, 0.5], ["N", "3d", 0.5, 0, 0]], "relaxed_in": "r²SCAN", "starting_structure": "a calculated one from the Materials Project"}, "ground_state": {"method": "r²SCAN", "program": "dft", "energy_above_hull_meV_per_atom": 21, "magnetic_order": "none"}, "notes_on_the_results": {"notes": ["Its heat of solution on B is 1.59 eV, counted from ferromagnetic fcc Co (space group Fm-3m, lower in r²SCAN than its usual form). By these energies the host lies above a mixture of other phases, and so can't grow in equilibrium. The conditions that those would set stand in for its growth, with a chemical potential, counted from the element at 0 K, of −1.42 eV for B. The heat would be 2.19 eV on N, 3.74 eV on Zr1 and 3.96 eV on Zr2. At saturation the heat on B is 1.88 eV, with chemical potentials, counted from the elements at 0 K, of −0.29 eV for Co and −1.42 eV for B, in equilibrium with solid ZrB₂ from the Materials Project, solid ZrN from our own calculations, solid Zr₆BN₄ from our own calculations and solid ZrCo from the Materials Project. That heat depends on how stable solid ZrN and solid Zr₆BN₄ really are, for which only a predicted structure was used. The higher the heat at saturation, the less dissolves. The host lies 21 meV per atom above its competing phases of other formulas, and is taken as level with them for the chemical potentials, which is a convention: setting them by the host and some of those phases could move a heat by many times that much. r²SCAN puts the magnetic metal Co too low in energy beside many of its compounds, so a heat that is counted from it may be some tenths of an eV too high, above all where the solute loses its moment.", "With the Co on B, relaxing moves the nearest atoms: 6 Zr by 0.04 Å outwards. The Co stays on the site, and as nearest neighbours has 6 Zr at 2.37 Å. By the cell's stress and the host's bulk modulus, each atom of Co would swell the crystal by 5.6 Å³, or 44% of a mean atom's volume. For the fixed cell's strain, 0.02 eV has been taken off its energy there. The Co has next to no moment.", "On N the Co would change the volume by +10.6 Å³, has next to no moment, and has 6 Zr at 2.39 to 2.42 Å. On Zr1 it would change the volume by −2.3 Å³, has a moment of 2.08 μB, and has 6 N at 2.39 Å. On Zr2 it would change the volume by −3.4 Å³, has a moment of 1.88 μB, and has 4 N at 2.14 to 2.73 Å and 2 B at 2.29 Å.", "No site between the atoms was calculated. Each cell was relaxed again after the Co had been pushed 0.3 Å off its place, so that no symmetry could hold it. That lowered the cell's energy by 0.03 eV for the lone Co on Zr2, and the results above are for that form. A lower form may still have been missed. Zero-point motion and the entropy of vibrations are left out."]}, "run_times": {"this_property": ["Choice of a supercell: 3 s on 16 vCPUs (AMD EPYC).", "r²SCAN single point (8 atoms, 2,048 k-points): 10 s on 4 vCPUs (Intel Xeon 6975P-C).", "r²SCAN single point, 2 runs (8 atoms, 2,048 k-points): 10 to 11 s each on 4 vCPUs (Intel Xeon).", "r²SCAN single point, 10 runs (64 atoms): from 23 s (3×3×3 k-mesh, spin-polarised) to 23 min (256 k-points, spin-polarised) on 16 vCPUs (Intel Xeon), summing to 38 min.", "r²SCAN relaxation in a fixed cell, 19 runs (64 atoms, 3×3×3 k-mesh): from 16 s (3 steps) to 3.2 min (spin-polarised, 6 steps) on 16 vCPUs, summing to 22 min.", "Together these used 16 vCPU-hours.", "Its runs, timed or not, include those on the perfect crystal, but not any shared ones behind its elements' energies and its competing phases."]}}